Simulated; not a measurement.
{"formula": "NaCeSiS4", "space_group": "P2_1/m", "property": "relaxed structure and formation energy", "method": {"name": "r²SCAN", "program": "dft", "known_error": "On compounds other than oxides and halides in our tests, it missed measured formation enthalpies by 0.06 eV per atom and volumes by 1.6% on average. Its competing phases and elements may have used any of our builds. Put on one zero, their energies agreed within 0.13 meV per atom in nine of ten, but about one magnetic run in fifty ended in another state."}, "notes": ["A learned potential took the relaxation's first steps, and DFT finished it. No distortion of lower symmetry was looked for, except any that an order of spins or orbitals brings, so the crystal may be unstable against one.", "The hull is built from a list of measured and predicted phases of these elements, in the same method. Most of those were relaxed by a learned potential and then loosely by DFT, which in a few left the potential's cell as it was.", "A label such as S1 counts that element's sites, in the structure's order.", "The formation energy is relative to bcc Na, fcc Ce, diamond Si and orthorhombic S₈.", "Our list of phases has no other structure of this formula, so none was compared.", "r²SCAN leaves the 4f electron of trivalent Ce at the Fermi level, which can make an insulator a metal. A partly filled 4f shell has several states in r²SCAN, and a calculation can end in one that is up to 0.1 eV per atom above the lowest.", "Its gap is called direct or indirect in the zone of the magnetic cell, which is twice as large as the crystal's primitive cell and folds its bands.", "r²SCAN can choose the wrong magnetic order, or give one to a crystal that really has none.", "The moment on Ce is the spin alone, without the orbital moment, which opposes the spin and is usually larger."], "caution": "Some of these results are doubtful; see the notes after them.", "structure": {"cell": {"a": 6.543, "b": 6.549, "c": 8.018, "beta": 105.44}, "sites": [["Na", "2e", 0.2527, 0.25, 0.0589], ["Ce", "2e", 0.2317, 0.25, 0.5559], ["Si", "2e", 0.7737, 0.25, 0.6985], ["S", "2e", 0.5704, 0.25, 0.8606], ["S", "2e", 0.6061, 0.25, 0.4305], ["S", "4f", 0.0139, 0.001, 0.2563]], "relaxed_in": "r²SCAN", "before_relaxation": {"source": "a calculated one from the Alexandria database", "space_group": "P2_1/m", "cell": {"a": 6.532, "b": 6.567, "c": 8.105, "beta": 105.15}, "sites": [["Na", "2e", 0.2502, 0.25, 0.0584], ["Ce", "2e", 0.2285, 0.25, 0.5542], ["Si", "2e", 0.7708, 0.25, 0.6954], ["S", "2e", 0.5657, 0.25, 0.8566], ["S", "2e", 0.605, 0.25, 0.4298], ["S", "4f", 0.0146, 0.0015, 0.2595]]}}, "values": {"formation_energy_eV_per_atom": -1.57, "energy_above_hull_meV_per_atom": 0, "cohesive_energy_eV_per_atom": 4.65, "band_gap_eV": 0.97, "gap_is_direct": true, "least_direct_gap_eV": 0.97, "density_g_per_cm3": 3.2, "volume_Å3_per_atom": 23.65, "magnetic_order": "antiferromagnetic", "kind_of_order_is_decided_in_this_method": true, "net_moment_μB_per_formula_unit": 0.0, "dimensions_of_bonding": 3, "is_polar": false, "nearest_neighbours_Å": {"Si–S": 2.09, "Ce–S": 2.83, "Na–S": 2.93}, "neighbours": {"Na": "8 S at 2.93 to 3.48 Å", "Ce": "8 S (6 at 2.83 to 2.97 and 2 at 3.44 Å) and 2 Si at 3.42 and 3.48 Å [1 more S at 3.95 Å]", "Si": "4 S (1 at 2.09, 2 at 2.12 and 1 at 2.14 Å) [SiS₄ tetrahedron, angles 102 to 113°]", "S1": "1 Si at 2.09 Å, 1 Ce at 2.83 Å and 3 Na (1 at 2.93 and 2 at 3.48 Å)", "S2": "1 Si at 2.14 Å, 3 Ce (1 at 2.89 and 2 at 3.44 Å) and 1 Na at 3.25 Å", "S3": "1 Si at 2.12 Å, 2 Ce at 2.94 and 2.97 Å and 2 Na at 2.99 and 3.13 Å"}, "shortest_distances_of_other_pairs_Å": {"Na–Si": 3.65, "Na–Ce": 4.0}, "lowest_mixture_of_other_formulas": [{"formula": "Ce4Si3S12", "space_group": "P2_1/c", "share_of_atoms": 0.543, "formation_energy_eV_per_atom": -1.685, "structure_is_by_analogy": true}, {"formula": "Na2SiS3", "space_group": "P2_1/c", "share_of_atoms": 0.343, "formation_energy_eV_per_atom": -1.194, "structure_is_by_analogy": true}, {"formula": "NaCeS2", "space_group": "R-3m", "share_of_atoms": 0.114, "formation_energy_eV_per_atom": -2.094, "structure_is_from": "the Materials Project"}], "energy_above_that_mixture_meV_per_atom": -7}, "notes_on_the_results": {"notes": ["Through its 8 S, Na shares faces with 2 Ce, edges with 4 Na, 2 Ce and 3 Si, and corners with 2 Na, 4 Ce and 2 Si. Through its 8 S, Ce shares faces with 2 Na, edges with 2 Na, 4 Ce and 4 Si, and corners with 4 Na and 2 Ce. Through its 4 S, Si shares edges with 3 Na and 4 Ce, and corners with 2 Na.", "The Ce₄Si₃S₁₂ in the mixture lies 13 meV per atom below a measured form, which is in space group R3c (COD 4002575).", "Beside the open 4f shell of trivalent Ce, the gap in r²SCAN usually opens at the 4f levels, and one of this size was typically a third of HSE06's in our tests."]}, "run_times": {"relaxation_and_ground_state": ["The learned potential PET-MAD, first guess at the structure, which DFT may not use (14 atoms): 18 s on 4 vCPUs (AMD EPYC).", "r²SCAN single point (14 atoms, 30 k-points, spin-polarised): 39 s on 4 vCPUs (Intel Xeon).", "r²SCAN single point, 15 runs (spin-polarised): from 16 s to 3.9 min (both of those: 14 atoms, 60 k-points, light settings) on 16 vCPUs (Intel Xeon), summing to 13 min.", "r²SCAN relaxation (14 atoms, 60 k-points, spin-polarised, 8 steps): 2.2 min on 16 vCPUs (Intel Xeon).", "r²SCAN single point (14 atoms, 60 k-points, light settings): 11 s on 4 vCPUs (Intel Xeon).", "r²SCAN single point, 3 runs (28 atoms, spin-polarised): from 29 s (36 k-points, light settings) to 82 s (63 k-points) on 16 vCPUs (Intel Xeon), summing to 2.4 min.", "r²SCAN single point with band energies, 2 runs (28 atoms, 63 k-points, spin-polarised): 1.8 min (bands at 34 k-points) and 2.5 min (bands at 140 k-points) on 16 vCPUs (Intel Xeon).", "Together these used 5.9 vCPU-hours."]}}